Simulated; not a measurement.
{"formula": "K6Na3GaSb4", "space_group": "P6_3/mmc", "property": "point defect", "of": {"defect": "Na on Ga's site"}, "method": {"name": "HSE06 supercell at one k-point, with the atoms held where r²SCAN+rVV10 left them after a search in PBEsol, and corrected for its size", "program": "VASP 6.6.1, with our DFT code for the band gap and the permittivities, our DFT code for the step to the valence-band top, our DFT code for the search for higher spins, and pydefect 0.10.1 for the correction", "known_error": "This sort of defect wasn't checked systematically, but donors' levels deeper than 0.1 eV were 0.3 eV from measured ones on average, and anion vacancies' 0.5 eV. Any check of this hybrid's levels against measurement, here or in the notes, used r²SCAN's step from the supercell's highest filled level to the valence-band top. None was repeated with the hybrid's own step, which is used here. That step is calculated in our DFT code, and is taken to be the same in VASP."}, "notes": ["Charges from +2 to −2 were calculated, in a supercell of 56 atoms whose images lie 10.1 Å apart. There, at one mean-value k-point, away from Γ, VASP relaxed 22 defect structures with PBEsol, and then, with r²SCAN+rVV10, the best at each charge that the defect held. A relaxation stops, often at its first step in the second functional, once it is predicted to gain under 4 meV more in the first or 8 meV in the second, and that gain is counted. One that runs out of steps may have up to 50 meV left. The size correction (after Kumagai and Oba) uses a static permittivity of 9.8 to 12.2 by axis.", "The remaining notes are on the crystal's structure and ground state.", "Without spin–orbit coupling, a narrow gap in r²SCAN+rVV10 of a compound of Sb, Te, Hg or Tl can be too wide as well as too narrow."], "caution": "Some of these results are doubtful; see the notes after them.", "values": {"host_band_gap_eV": 1.38, "stable_charges": [1, 0, -1, -2], "transition_levels": [{"charges": "+1/0", "above_valence_band_eV": 0.34, "below_conduction_band_eV": 1.04}, {"charges": "0/-1", "above_valence_band_eV": 0.5, "below_conduction_band_eV": 0.88}, {"charges": "-1/-2", "above_valence_band_eV": 1.27, "below_conduction_band_eV": 0.1}]}, "structure": {"cell": {"a": 10.103, "c": 10.422}, "sites": [["K", "12k", 0.208, 0.416, 0.5384], ["Na", "6h", 0.1153, 0.2306, 0.25], ["Ga", "2c", "1/3", "2/3", 0.25], ["Sb", "2a", 0, 0, 0], ["Sb", "6h", 0.482, 0.964, 0.25]], "relaxed_in": "r²SCAN+rVV10", "starting_structure": "a calculated one from the Materials Project"}, "ground_state": {"method": "r²SCAN+rVV10", "program": "our DFT code", "energy_above_hull_meV_per_atom": 0, "magnetic_order": "none"}, "notes_on_the_results": {"notes": ["VASP then ran HSE06 on five of the defect's structures and on the perfect cell, with the atoms held. Those are the states that were stable in r²SCAN or might become so, and the hybrid hasn't tested any other charge. The valence-band top is the perfect cell's highest level, moved by HSE06's own step from its k-point to the true top, and the gap of 1.4 eV is HSE06's by our DFT code. These values leave out spin–orbit coupling, which narrows the ground state's gap by 0.07 eV. The step from the perfect cell's highest filled level to the valence-band top is 0.22 eV, by two HSE06 runs in our DFT code on r²SCAN+rVV10's structures: the perfect supercell at its one k-point, and the crystal's own cell on a k-mesh. Having only one k-point shifts that level, usually downwards through the exact exchange, and counting the step from it cancels that error.", "As the Fermi level rises through the gap, the defect's charge goes from +1 to 0, then −1, then −2. (+1/0) lies 0.34 eV above the valence-band top and 1.04 eV below the conduction-band bottom. (0/−1) lies 0.50 eV above the valence-band top and 0.88 eV below the conduction-band bottom. (−1/−2) lies 1.27 eV above the valence-band top and 0.10 eV below the conduction-band bottom.", "At a charge of −2, it has 3 Sb at 2.84 Å, where Ga had 3 Sb at 2.60 Å. At a charge of −1, with one unpaired electron and 74% of the atoms' spin on two Sb, it has 3 Sb at 2.82 to 2.87 Å, where Ga had 3 Sb at 2.60 Å. At a charge of 0, with two unpaired electrons and 87% of the atoms' spin on three Sb, it has 3 Sb at 2.82 to 2.89 Å, where Ga had 3 Sb at 2.60 Å. At a charge of +1, with one unpaired electron and 74% of the atoms' spin on three Sb, it has 3 Sb at 2.94 to 3.11 Å and 2 Na at 3.30 to 3.43 Å, where Ga had 3 Sb at 2.60 Å, and lies 1.9 Å off the site, and one Sb atom has moved 2.2 Å away from the defect's site, and two Sb have formed a bond of 3.00 Å.", "Where a closed shell's last filled and first empty orbitals lay close in energy and were at least partly localised, our DFT code relaxed it in r²SCAN+rVV10 both without spin and as a triplet. For the charge of −2, where they lay 0.26 eV apart, the triplet puts an electron into the conduction band, and so isn't counted as a state of the defect; its total energy is 0.51 eV higher than the closed shell's. Our DFT code then ran HSE06 on both spins, each held at its own structure in r²SCAN+rVV10. In HSE06 the triplet at −2 puts a carrier into a band. At the closed shell's structure instead, the triplet puts a carrier into a band. No state with opposed spins and no net moment was sought.", "That near the conduction-band bottom, and at so high a charge, (−1/−2) may not lie in the gap at all, given the error of the correction for the cell's size.", "Each charge's spin was chosen at a k-point that splits degenerate levels, and in PBEsol unless another came close there or a triplet was run as above, so a higher one may be the true one. Only the nearest neighbours are listed, so longer bonds may be left out.", "In r²SCAN another spin lay about as low at a charge of 0. The hybrid wasn't run with that spin, so such a charge may be more stable than it seems here.", "The charge 0 is stable by only 0.08 eV, which is within this method's error, so it may not be stable at all."]}, "run_times": {"this_property": ["Our DFT code, r²SCAN single point (28 atoms, 3×3×3 k-mesh): 24 s on 4 vCPUs (AMD EPYC).", "Our DFT code, r²SCAN single point (28 atoms, 4×4×4 k-mesh): 7 s on 16 vCPUs (AMD EPYC).", "Our DFT code, r²SCAN single point with band energies, 3 runs (28 atoms, 3×3×3 k-mesh): from 12 s (bands at 6 k-points) to 18 s (bands at 18 k-points) on 16 vCPUs (AMD EPYC), summing to 45 s.", "Our DFT code, r²SCAN single point with band energies (28 atoms, 3×3×3 k-mesh, bands at 4 k-points): 36 s on 4 vCPUs (AMD EPYC).", "Our DFT code, HSE06 single point with band energies (28 atoms, 2×2×2 k-mesh, bands at 1 k-point): 2.2 min on 32 vCPUs (AMD EPYC).", "Our DFT code, r²SCAN DFPT Γ-point phonons, permittivity and Born charges with their ground state (28 atoms, 3×3×3 k-mesh, 4×4×4 k-mesh for the density and further k-points of its own for the field's response): 5.2 min on 16 vCPUs (AMD EPYC).", "pydefect, finite-size charge corrections, 27 runs: 2 to 3 s each on 4 vCPUs, summing to 63 s.", "Our DFT code, r²SCAN+rVV10 relaxation of a supercell's atoms, to compare its spins, 2 runs (56 atoms, 1 k-point): 72 s (1 step) and 3.5 min (spin-polarised, 4 steps) on 4 vCPUs (Intel Xeon).", "Our DFT code, HSE06 single point of a supercell, to compare its spins, 3 runs (56 atoms, 1 k-point): from 99 s to 5.9 min (spin-polarised) on 4 vCPUs (Intel Xeon), summing to 11 min.", "Our DFT code, HSE06 single point of the perfect supercell for the step to the valence-band top (56 atoms, 1 k-point): 12 s on 16 vCPUs (Intel Xeon).", "Our DFT code, HSE06 single point with band edges for the step to the valence-band top (28 atoms, 27 k-points): 21 s on 16 vCPUs (Intel Xeon).", "Its runs, timed or not, include those on the perfect crystal, and the semilocal search for the defect's structures."]}}